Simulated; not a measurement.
{"formula": "SrGe3S4", "space_group": "Pm", "property": "Pockels effect", "method": {"name": "r²SCAN perturbation theory for χ⁽²⁾, the Raman tensors, the Born charges and the vibrations at Γ, in a clamped cell at 0 K and at low optical frequency", "program": "The DFT code, with our own scripts for combining those by Veithen, Gonze and Ghosez's formula", "known_error": "In our tests on three crystals whose gaps in r²SCAN are under 1.5 eV, CdSe's r was 0.9 times the measured one, GaAs's 1.4 times, and CuCl's had the wrong sign."}, "notes": ["r is in Voigt's notation, with x along a, y along b and z normal to both. Symmetry gives the entries that aren't listed, and all change sign in the inverted crystal.", "Each largest value is over all polarisations of the light and directions of the field. The field's sense, which isn't given, is the one that makes r positive, and its parts' signs follow that.", "A field E changes the refractive index n by −n³rE/2.", "A direction in square brackets is a lattice vector's.", "The electrons' and the ions' parts are given for the six largest entries only."], "values": {"largest_r_pm_per_V": 11.2, "largest_n3r_pm_per_V": 274, "largest_n3r_over_the_permittivity_along_the_field_pm_per_V": 10.2, "of_the_largest_r": {"light_polarised": "at θ = 20° from z and φ = 180° from x", "field": "at θ = 18° from z and φ = 180° from x", "electrons_part_pm_per_V": 1.22, "ions_part_pm_per_V": 10.0, "clamped_permittivity_along_the_field": 27.4, "vibrations_that_give_most": [{"frequency_cm-1": 48, "part_pm_per_V": 6.87, "kinetic_energy": "56% on Ge and 35% on S"}, {"frequency_cm-1": 313, "part_pm_per_V": 1.13, "kinetic_energy": "79% on S and 21% on Ge"}]}, "of_the_largest_n3r_over_the_permittivity": {"light_polarised": "along [1 0 −1]", "field": "at θ = 7° from z and φ = 0° from x", "refractive_index": 2.902, "r_pm_per_V": 10.2, "electrons_part_pm_per_V": 1.24, "ions_part_pm_per_V": 8.96, "clamped_permittivity_along_the_field": 24.4, "vibrations_that_give_most": [{"frequency_cm-1": 48, "part_pm_per_V": 5.94, "kinetic_energy": "56% on Ge and 35% on S"}, {"frequency_cm-1": 313, "part_pm_per_V": 1.2, "kinetic_energy": "79% on S and 21% on Ge"}]}, "r_pm_per_V": {"r33": 9.34, "r62": -4.77, "r23": -4.39, "r53": -3.91, "r31": -2.65, "r51": 1.38, "r11": -1.26, "r21": 1.19, "r42": -1.02, "r13": -0.38}, "electrons_parts_pm_per_V": {"r33": 1.34, "r62": 0.4, "r23": 0.27, "r53": -0.19, "r31": -0.17, "r51": -0.22}, "ions_parts_pm_per_V": {"r33": 8.01, "r62": -5.17, "r23": -4.67, "r53": -3.72, "r31": -2.48, "r51": 1.61}, "refractive_indices_for_light_polarised": {"at θ = 12° from z and φ = 180° from x": 2.895, "at θ = 78° from z and φ = 0° from x": 3.093, "along b": 3.346}}, "structure": {"cell": {"a": 4.3, "b": 3.817, "c": 10.921, "beta": 91.49}, "sites": [["Sr", "1a", 0, 0, 0], ["Ge", "1a", 0.1774, 0, 0.5161], ["Ge", "1b", 0.5338, 0.5, 0.7159], ["Ge", "1b", 0.7737, 0.5, 0.2359], ["S", "1a", 0.4273, 0, 0.2316], ["S", "1a", 0.9023, 0, 0.7154], ["S", "1b", 0.4946, 0.5, 0.9287], ["S", "1b", 0.8477, 0.5, 0.4481]], "relaxed_in": "r²SCAN", "starting_structure": "a calculated one from the Open Quantum Materials Database"}, "ground_state": {"method": "r²SCAN", "program": "dft", "energy_above_hull_meV_per_atom": 103, "magnetic_order": "none"}, "notes_on_the_results": {"notes": ["The electrons' response keeps r²SCAN's own gap, which is about 0.9 eV on its k-mesh, though a mesh can miss the band edges. The cell is clamped, as above its acoustic resonances, so the part that a piezoelectric strain adds is left out.", "The product n³r is largest for about the same light and field as r.", "The remaining notes are on the crystal's structure and ground state.", "At its size, the gap in r²SCAN is typically 20 to 40% too narrow, by our tests, and can be under half the real one."]}, "run_times": {"this_property": ["r²SCAN DFPT Raman tensors and χ⁽²⁾ with their ground state (8 atoms, 108 k-points, 910-point k-mesh for the density and further k-points of its own for the field's response): 23 min on 16 vCPUs (Intel Xeon).", "r²SCAN DFPT Γ-point phonons, permittivity and Born charges with their ground state (8 atoms, 120 k-points, 360-point k-mesh for the density and further k-points of its own for the field's response): 2.7 min on 16 vCPUs (Intel Xeon).", "Together these used 6.8 vCPU-hours."]}}